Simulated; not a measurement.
{"material": "amorphous Ta₂O₅", "defect": "N in place of O", "method": "These results are calculated by density functional theory, in the hybrid HSE06 unless a key names another functional. The film is modelled by 6 periodic cells, with no surface, which were chosen from 8 for a low energy and a wide gap. First the learned potential PET-MAD-S 1.6 quenched them from the melt at about 70 K/ps, with springs to keep hot anions from pairing. r²SCAN then aged each by keeping whichever of over 100 local disturbances lowered it, and r²SCAN+rVV10 relaxed it to zero stress. Plain r²SCAN then relaxed its atoms once more. Each site is a random O atom of a cell. The film only relaxes about the defect, and isn't melted or annealed with it, so an impurity that was there during growth may be bonded otherwise. Our plane-wave PAW DFT code relaxed each charge at fixed volume and spin, first in r²SCAN (500 eV) from distorted starts and from the neighbouring charges' structures, and then in HSE06 (450 eV) from the best of those, at Γ. Spin–orbit coupling and zero-point motion are left out. Charged cells have Kumagai and Oba's correction, and vertical levels that of Gake et al., both in our own code, with the film's dielectric constants from perturbation theory in r²SCAN, at Γ in one to three of its cells.", "known_error": "In our tests, mostly on vacancies, H and main-group guests in oxides and nitrides, a site's thermodynamic level in HSE06 moved by 0.05 eV in VASP at the same structures (root mean square), by 0.2 in a cell four times as large, and by 0.2 with 60% more starts, which moved a mean of six sites by 0.1. Most hardly moved, and a few by 1 eV or more. Those starts moved HSE06's vertical levels by 0.4 eV, and formation energies in both HSE06 and r²SCAN by 0.2, apart from two sites in Si₃N₄. Where we compared them, HSE06's gaps of such cells lay from about 1.5 eV under measured ones (SiO₂ and AlN) to about 1 over (Nb₂O₅), so whether a level near an edge is in a real film's gap isn't settled.", "check_against_measurements": "In HSE06, eleven vertical levels in amorphous oxides were 0.9 eV from measured absorption, photoemission and detrapping energies (root mean square), which misses our bar of 0.6, though an absorption also has the attraction that these leave out. The error in a change was 1.2 eV, against 2.1 for predicting none. HSE06's thermodynamic levels in two silicate glasses failed against redox potentials in melts: under 80% of pairs were in order, and changes were worse than predicting none. A melt compensates each charge and these cells don't, and the errors follow the defect's charge, by about 1 eV for each unit.", "definitions": "A level is the Fermi level at which two relaxed charges are equal in energy, whatever barrier lies between them. A vertical level keeps the atoms of its first charge, and has no attraction between electron and hole. Each method's edges are its own highest filled and lowest empty levels of the same cell with nothing added. They can be tail states, and they and the film's own traps can lie on the miscoordinated atoms that a fast quench leaves. U is the level at which a charge gains an electron less that at which it loses one. It is given only at sites where every carrier is on or beside the defect, so its mean needn't be the difference of the mean levels. A carrier counts as spread if under about half of it lies in a sphere of 15 atoms' volume. So small a cell can't hold a shallow, hydrogen-like state. A state with no unpaired electron is spin-restricted. Each method has its own state of each charge, which is the lowest that it found, except that one with a spread carrier has to be 0.7 eV lower to count, and one with a carrier trapped elsewhere 0.5 eV. Charges that weren't tried can be lower, as the film itself can trap further carriers. A bond is any contact within 0.45 Å of the covalent radii's sum that no third atom bridges at over 80°. Formation energies have the Fermi level at the method's own valence edge, and exchange atoms with N₂ molecules and O₂ molecules. They leave out what the glass itself gained, where undoing the defect shows a gain. An atom's spin or share is that in its Voronoi cell.", "charges_tried": ["+1", "0", "−1"], "site": "2 of 6", "place_angstrom": [8.5, 4.32, 6.14], "bonds_of_the_O_that_was_there_in_r2scan": "Ta at 1.94, Ta at 2.02, Ta at 2.75 Å", "the_host_cells_atoms_by_number_of_bonds_in_r2scan": {"O": {"2": 39, "3": 36}, "Ta": {"5": 3, "6": 19, "7": 7, "8": 1}}, "structure_before_relaxing_made_from_the_r2scan_host": {"lattice_angstrom": [[10.972, 0.326, 0.178], [0.326, 10.692, 0.306], [0.178, 0.302, 11.403]], "positions_angstrom": {"O1": [9.12, 1.11, 5.41], "O2": [6.64, 9.66, 9.04], "O3": [6.94, 6.23, 7.43], "O4": [2.41, 11.3, 6.2], "O5": [-0.69, 6.85, 5.86], "O6": [0.71, 10.57, 8.87], "O7": [4.7, 2.61, 10.35], "O8": [5.0, 7.22, 8.99], "O9": [5.05, 10.96, 4.93], "O10": [4.13, 5.21, 5.41], "O11": [1.78, 2.2, 9.85], "O12": [7.24, 2.14, 0.61], "O13": [6.12, 8.64, 3.87], "O14": [2.3, 6.56, 7.61], "O15": [3.1, 6.68, 10.69], "O16": [1.21, -0.17, 0.06], "O17": [9.2, 5.9, 4.28], "O18": [11.85, 8.94, 10.78], "O19": [10.72, 2.73, 11.84], "O20": [6.11, 3.66, 3.48], "O21": [3.36, 7.73, 4.37], "O22": [10.75, 1.38, 3.61], "O23": [0.74, 7.41, 3.54], "O24": [1.09, 4.45, 0.43], "O25": [10.9, 8.22, 8.24], "O26": [6.83, 5.93, 4.72], "O27": [7.34, 10.65, 6.46], "O28": [9.76, 2.86, 9.66], "O29": [2.49, 4.42, 9.53], "O30": [5.36, 8.13, 11.57], "O31": [5.08, 6.54, 2.51], "O32": [4.83, 9.87, 7.11], "O33": [9.37, 0.71, 1.64], "O34": [7.92, 8.31, 6.05], "O35": [9.06, 9.84, 4.25], "O36": [0.17, 4.16, 8.31], "O37": [1.68, 2.04, 1.8], "O38": [10.62, 2.53, 6.91], "O39": [9.73, 5.13, 11.0], "O40": [7.64, 4.14, 8.94], "O41": [5.32, 7.67, 6.09], "O42": [-1.21, 10.54, 10.7], "O43": [2.3, 7.06, 1.43], "O44": [9.37, 5.84, 7.84], "O45": [1.03, 5.11, 5.94], "O46": [9.27, 8.24, 10.52], "O47": [0.05, 4.51, 2.79], "O48": [8.17, 2.11, 7.61], "O49": [3.13, 0.96, 8.37], "O50": [4.05, 9.06, 2.14], "O51": [7.53, 6.54, 10.31], "O52": [1.52, 9.93, 2.88], "O53": [2.13, 5.14, 3.78], "O54": [3.35, 3.11, 3.4], "O55": [2.87, 3.1, 7.06], "O56": [10.34, 6.9, 1.13], "O57": [4.72, 1.64, 1.7], "O58": [1.23, 2.74, 4.7], "O59": [5.44, 5.37, 10.97], "O60": [3.26, 9.29, 9.56], "O61": [6.61, 10.23, 1.36], "O62": [3.38, 4.55, 1.39], "O63": [5.05, 10.72, 10.9], "O64": [4.38, 2.5, 5.35], "O65": [4.72, 4.62, 8.47], "O66": [7.19, 1.25, 9.94], "O67": [7.52, 7.62, 1.45], "O68": [7.94, 5.13, 1.75], "O69": [11.21, 10.17, 6.13], "O70": [0.66, 6.06, 9.71], "O71": [6.82, 1.14, 3.43], "O72": [8.72, 3.01, 3.49], "O73": [9.09, 10.19, 8.16], "O74": [5.35, 1.66, 7.69], "Ta75": [2.46, 8.34, 2.86], "Ta76": [4.45, 6.31, 12.17], "Ta77": [7.82, 4.61, 3.48], "Ta78": [5.12, 9.08, 9.89], "Ta79": [0.24, 5.82, 4.24], "Ta80": [0.33, 6.09, 7.58], "Ta81": [2.77, 3.79, 5.21], "Ta82": [5.98, 8.61, 1.94], "Ta83": [0.95, 6.64, -0.04], "Ta84": [8.39, 6.34, 6.15], "Ta85": [1.78, 3.88, 2.24], "Ta86": [0.42, 0.71, 1.55], "Ta87": [5.6, 1.16, 0.05], "Ta88": [11.29, 4.23, 10.46], "Ta89": [8.83, 1.56, -0.27], "Ta90": [9.37, 9.85, 6.15], "Ta91": [8.78, 6.74, 11.74], "Ta92": [8.68, 1.03, 3.46], "Ta93": [0.26, 1.14, 5.36], "Ta94": [10.26, 9.46, 9.58], "Ta95": [5.11, 2.06, 3.51], "Ta96": [3.45, 2.87, 8.94], "Ta97": [7.32, 11.47, 8.37], "Ta98": [3.45, 6.04, 8.92], "Ta99": [6.5, 5.53, 9.11], "Ta100": [6.09, 9.38, 5.7], "Ta101": [3.84, 0.93, 6.44], "Ta102": [4.97, 6.63, 4.59], "Ta103": [2.15, 10.82, 9.91], "Ta104": [9.28, 3.69, 7.79], "N105": [8.5, 4.32, 6.14]}}, "gap_in_hse06_ev": 4.84, "gap_in_r2scan_ev": 3.73, "levels": [{"charges": "+1/0", "above_valence_edge_in_hse06_ev": 2.61, "below_conduction_edge_in_hse06_ev": 2.23, "above_valence_edge_in_r2scan_ev": 1.78}, {"charges": "0/−1", "above_valence_edge_in_hse06_ev": 2.04, "below_conduction_edge_in_hse06_ev": 2.8, "above_valence_edge_in_r2scan_ev": 1.27}, {"charges": "+1/−1", "above_valence_edge_in_hse06_ev": 2.33, "below_conduction_edge_in_hse06_ev": 2.52, "above_valence_edge_in_r2scan_ev": 1.53}], "vertical_levels": [{"from_charge": "0", "to_charge": "+1", "above_valence_edge_in_hse06_ev": 0.31, "below_conduction_edge_in_hse06_ev": 4.54}, {"from_charge": "0", "to_charge": "−1", "above_valence_edge_in_hse06_ev": 3.6, "below_conduction_edge_in_hse06_ev": 1.24}, {"from_charge": "−1", "to_charge": "0", "above_valence_edge_in_hse06_ev": 0.65, "below_conduction_edge_in_hse06_ev": 4.2}], "u_by_charge_in_hse06_ev": {"0": -0.57}, "states_in_hse06": [{"charge": "+1", "unpaired_electrons": 0, "carriers": "on or beside the defect", "lowest_of_the_charges_tried_at_fermi_levels": "below 2.33 eV", "formation_energy_in_hse06_ev": 2.39, "formation_energy_in_r2scan_ev": 3.18, "correction_included_in_hse06_ev": 0.08, "bonds_of_the_added_N": "O at 1.43, Ta at 2.02, Ta at 2.07, Ta at 2.19 Å", "new_bonds_between_anions": ["O44–N105 at 1.43 Å"], "other_minima": [{"uncorrected_energy_over_this_in_hse06_ev": 0.69, "unpaired_electrons": 2}], "unpaired_electrons_tried_in_either_method": [0, 2], "starts": {"HSE06": 2, "r²SCAN": 16}, "largest_force_ev_per_angstrom": 0.04, "relaxed_positions_of_atoms_that_moved_over_0.15_angstrom": {"O1": [9.3, 0.91, 5.56], "O3": [6.86, 5.98, 7.31], "O5": [-0.75, 7.04, 5.76], "O17": [9.2, 5.59, 4.52], "O25": [10.81, 8.41, 8.04], "O27": [7.15, 10.77, 6.5], "O28": [9.82, 2.74, 9.75], "O34": [7.89, 8.41, 6.17], "O35": [9.29, 9.71, 4.43], "O36": [0.11, 4.24, 8.44], "O44": [9.19, 6.37, 8.1], "O48": [8.08, 2.22, 7.44], "O68": [8.07, 5.05, 1.73], "O69": [11.55, 10.14, 6.09], "O71": [6.88, 1.02, 3.52], "O72": [8.69, 2.91, 3.72], "Ta84": [8.18, 6.51, 6.06], "Ta89": [8.82, 1.49, -0.12], "Ta90": [9.84, 9.55, 6.32], "Ta92": [8.75, 0.86, 3.67], "Ta104": [9.37, 3.43, 8.04], "N105": [9.37, 5.31, 7.16]}}, {"charge": "0", "unpaired_electrons": 1, "carriers": "on or beside the defect", "formation_energy_in_hse06_ev": 5.01, "formation_energy_in_r2scan_ev": 4.97, "bonds_of_the_added_N": "Ta at 2.14, Ta at 2.17, Ta at 2.32 Å", "atoms_with_most_spin": [{"atom": "N105", "spin": 0.86}], "unpaired_electrons_tried_in_either_method": [1], "starts": {"HSE06": 1, "r²SCAN": 14}, "largest_force_ev_per_angstrom": 0.016, "relaxed_positions_of_atoms_that_moved_over_0.15_angstrom": {"O44": [9.41, 5.71, 7.7], "O68": [8.03, 5.19, 1.95], "Ta77": [7.86, 4.52, 3.68], "N105": [8.33, 4.28, 5.94]}}, {"charge": "−1", "unpaired_electrons": 0, "lowest_of_the_charges_tried_at_fermi_levels": "above 2.33 eV", "formation_energy_in_hse06_ev": 7.04, "formation_energy_in_r2scan_ev": 6.24, "correction_included_in_hse06_ev": 0.06, "bonds_of_the_added_N": "Ta at 1.94, Ta at 1.98, Ta at 2.40 Å", "unpaired_electrons_tried_in_either_method": [0], "starts": {"HSE06": 1, "r²SCAN": 9}, "largest_force_ev_per_angstrom": 0.017, "relaxed_positions_of_atoms_that_moved_over_0.15_angstrom": {"O17": [9.21, 6.08, 4.21], "O68": [8.0, 5.18, 1.91], "Ta77": [7.92, 4.59, 3.67], "N105": [8.57, 4.35, 5.96]}}]}